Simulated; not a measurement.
{"formula": "BaRu2Xe5F22", "space_group": "Fmmm", "property": "effective masses", "method": {"name": "r²SCAN without spin–orbit coupling or phonons, as the bare bands' conductivity masses, averaged over each edge's carriers at 300 K", "program": "The DFT code and BoltzTraP2 26.3.1", "known_error": "We have no test on magnets or on bands as narrow as its electrons' and holes', whose masses depend strongly on the functional, and whose real carriers often hop as small polarons."}, "notes": ["A carrier's mass is the harmonic mean over directions.", "The distance to the next band is the least at one k-point, among the states within 0.1 eV of the edge.", "A density-of-states mass is that of one band with both spins which would hold as many carriers.", "Spin–orbit coupling on its heavy atoms can change the masses markedly.", "The moments are held in their order, which a real crystal may have lost at 300 K. Another order, even of nearly the same energy, can halve or double a heavy mass.", "Values are capped at 50 mₑ. A heavier mass is only rough, and the interpolation's noise can make it far too light.", "Coordinates of k are in the reciprocal axes of the conventional cell.", "The remaining notes are on the crystal's structure and ground state.", "The magnetic orders were compared without spin–orbit coupling, which is strong on Ru, and can change which is lowest.", "r²SCAN can choose the wrong magnetic order, or give one to a crystal that really has none."], "caution": "Some of these results are doubtful; see the notes after them.", "structure": {"cell": {"a": 12.15, "b": 13.731, "c": 13.65}, "sites": [["Ba", "4a", 0, 0, 0], ["Ru", "8d", 0.25, 0, 0.25], ["Xe", "4b", 0, 0, 0.5], ["Xe", "8c", 0, 0.25, 0.25], ["Xe", "8e", 0.25, 0.25, 0], ["F", "8h", 0, 0.3539, 0], ["F", "16m", 0, 0.1784, 0.121], ["F", "16n", 0.1232, 0, 0.1717], ["F", "16o", 0.1857, 0.1149, 0], ["F", "32p", 0.1862, 0.0961, 0.3279]], "relaxed_in": "r²SCAN", "starting_structure": "a calculated one from the Materials Project"}, "values": {"electron_mass_mₑ": "over 50", "electron_masses_by_direction_mₑ": {"along a": 35, "along c": "over 50", "along b": "over 50"}, "electron_density_of_states_mass_mₑ": 13, "effective_density_of_conduction_states_at_300_K_per_cm3": 1.2e+21, "conduction_bottom_at": "zone-boundary point k = (0, 1, 0)", "distance_to_the_next_conduction_band_of_its_spin_eV": 0.0, "distance_to_the_conduction_bottom_of_the_other_spin_eV": 1.12, "hole_mass_mₑ": 11, "hole_masses_by_direction_mₑ": {"along c": 7.1, "along a": 9.4, "along b": "over 50"}, "hole_density_of_states_mass_mₑ": 6.6, "effective_density_of_valence_states_at_300_K_per_cm3": 4.3e+20, "valence_top_at": "zone-boundary point k = (1, 0, 0)", "distance_to_the_next_valence_band_of_its_spin_eV": 0.0, "distance_to_the_valence_top_of_the_other_spin_eV": 0.22}, "ground_state": {"method": "r²SCAN", "program": "dft", "energy_above_hull_meV_per_atom": 0, "magnetic_order": "ferromagnetic", "kind_of_order_is_decided_in_this_method": false}, "notes_on_the_results": {"notes": ["Electrons, whose edge lies at the zone-boundary point k = (0, 1, 0): 34.6 mₑ along a, 59 along c and 180 along b, with a harmonic mean of 58. Their density-of-states mass, that of one band with both spins which would hold as many carriers as all their valleys do, is 13.4 mₑ. At the edge's own wavevector, the next band of its spin lies 0.05 eV higher. Among the states within 0.1 eV of the edge, that vertical distance falls to zero. The other spin's edge lies about 1.12 eV higher.", "Holes, whose edge lies at the zone-boundary point k = (1, 0, 0): 7.12 mₑ along c, 9.45 along a and 58 along b, with a harmonic mean of 11.4. Their density-of-states mass, that of one band with both spins which would hold as many carriers as all their valleys do, is 6.65 mₑ. At the edge's own wavevector, the next band of its spin lies 0.04 eV lower. Among the states within 0.1 eV of the edge, that vertical distance falls to zero. The other spin's edge lies about 0.22 eV lower.", "HSE06 puts the valence top at zone-boundary point k = (0, 0, 1), so the holes' masses may differ from these.", "The remaining notes are on the crystal's structure and ground state.", "The magnetic order is undecided, since the lowest states are too close to rank with confidence.", "The gap depends on the order: in r²SCAN and on the same k-points, another state, with opposed spins and no net moment, has a gap that is 0.06 eV wider.", "Without a U, the gap in r²SCAN of a compound with moments on an open d shell can be several times too narrow."]}, "run_times": {"this_property": ["r²SCAN single point with band energies, 7 runs (30 atoms, 4×4×4 k-mesh, spin-polarised): from 28 s (bands at 9 k-points) to 81 s (bands at 160 k-points) on 16 vCPUs (AMD EPYC), summing to 7.5 min.", "BoltzTraP2, band interpolation and Boltzmann transport (30 atoms, 16 bands, 170 irreducible k-points): 6 s on 4 vCPUs (AMD EPYC).", "Together these used 2.0 vCPU-hours."]}}